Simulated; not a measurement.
{"formula": "YIr3Si7", "space_group": "R-3c", "property": "orbital make-up of the electronic states", "method": {"name": "r²SCAN, with Löwdin's projections of the states", "program": "our DFT code", "known_error": "In our tests on 61 crystals, our DFT code and VASP agreed within 0.05 eV on a centre and 1 point on a share nine times in ten, but another choice of orbitals often changes a share by 10 to 60% of itself, and typically moves a centre by 0.1 eV, or by 0.3 for an early metal's d and 0.7 for a metal's p."}, "notes": ["Our DFT code projects the states on free atoms' orbitals, made orthogonal by Löwdin's method, and our own script averages over energy, so counts and shares are approximate.", "A shell's centre is the mean energy of the middle 80% of its filled states, over all its element's atoms, and its marks are the means around their 10% and 90% points. Its count includes its share of the bonds, so a formally empty shell has one too.", "Energies are from the Fermi level, and states are counted down to −12 eV, or −17 for Y 4d and Si 3p. A shell may have gaps between its marks, so its centre is a mean and needn't be a level. Weight in a distant band can pull a mark far out, and the centre too.", "Densities of states are of both spins, and are converged to about 5%, except beside narrow peaks and in dips. Those at the Fermi level are averaged over about 0.1 eV, so beside a steep edge they take in its tail.", "The rest of the states lies in shells that aren't named, such as most elements' outer s, or in no orbital, as between the atoms. Most metals' empty p shells aren't projected on, so their neighbours' counts and shares take in part of that weight.", "The d shell of Y is wide enough to take in part of the neighbours' states, so its weight in the filled states and at the Fermi level can be too high.", "These states are calculated without spin–orbit coupling, which would split Ir 5d."], "caution": "The crystal's structure or ground state is in some doubt; see the notes after the results.", "structure": {"cell": {"a": 7.588, "c": 20.105}, "sites": [["Y", "6b", 0, 0, 0], ["Ir", "18e", 0.3211, 0, 0.25], ["Si", "6a", 0, 0, 0.25], ["Si", "36f", 0.0119, 0.2003, 0.1379]], "relaxed_in": "r²SCAN", "starting_structure": "a calculated one from the Alexandria database"}, "values": {"filled_shells": {"Y 4d": {"electrons_per_atom": 2.1, "centre_eV": -4.45, "lower_mark_eV": -9.7, "upper_mark_eV": -1.7}, "Ir 5d": {"electrons_per_atom": 8.0, "centre_eV": -4.72, "lower_mark_eV": -7.4, "upper_mark_eV": -2.6}, "Si 3p": {"electrons_per_atom": 2.7, "centre_eV": -5.49, "lower_mark_eV": -10.6, "upper_mark_eV": -1.9}}, "states_at_the_fermi_level_per_eV_per_atom": 0.012, "mean_states_per_eV_per_atom_in_ranges_from_the_fermi_level": {"−1.5 to 0 eV": 0.11, "−0.3 to 0 eV": 0.012, "0 to 0.3 eV": 0.092, "0 to 1.5 eV": 0.39}, "shares_at_the_fermi_level_percent": {"Si 3p": 40, "Ir 5d": 27, "Y 4d": 10, "the rest": 22}, "states_at_the_fermi_level_per_eV_per_atom_of_its_element": {"Y 4d": 0.013, "Ir 5d": 0.012, "Si 3p": 0.007}}, "ground_state": {"method": "r²SCAN", "program": "our DFT code", "energy_above_hull_meV_per_atom": 0, "magnetic_order": "none"}, "notes_on_the_results": {"notes": ["Within 1.5 eV of the Fermi level the density of states, per eV and atom and averaged over about 0.1 eV, is highest (0.59) at +0.70 eV. Within 1.5 eV of the Fermi level it is lowest (0.008) at −0.10 eV.", "The remaining notes are on the crystal's structure and ground state.", "The ground state's bands, in r²SCAN, touch or overlap only slightly, and that functional can close a real gap."]}, "run_times": {"this_property": ["Our DFT code, r²SCAN single point with density of states (22 atoms, 6×6×6 k-mesh, 11×11×11 k-mesh for the density of states): 46 s on 16 vCPUs (AMD EPYC)."]}}